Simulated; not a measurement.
{"formula": "K(F2)2(HF2)", "space_group": "C2/m", "property": "effective masses", "method": {"name": "r²SCAN without spin–orbit coupling or phonons, as the bare bands' conductivity masses, averaged over each edge's carriers at 300 K", "program": "The DFT code and BoltzTraP2 26.3.1"}, "notes": ["A carrier's mass is the harmonic mean over directions.", "The distance to the next band is the least at one k-point, among the states within 0.1 eV of the edge.", "Coordinates of k are in the reciprocal axes of the conventional cell.", "The remaining notes are on the crystal's structure and ground state.", "The gap of a halide in r²SCAN is typically 25 to 35% too narrow, by our tests."], "caution": "Some of these results are doubtful; see the notes after them.", "structure": {"cell": {"a": 11.621, "b": 4.098, "c": 5.482, "beta": 112.45}, "sites": [["K", "2a", 0, 0, 0], ["H", "2d", 0, 0.5, 0.5], ["F", "4i", 0.1865, 0, 0.698], ["F", "4i", 0.3102, 0, 0.6984], ["F", "4i", 0.4959, 0, 0.2896]], "relaxed_in": "r²SCAN", "starting_structure": "a calculated one from the Alexandria database"}, "values": {"electron_mass_mₑ": 4.9, "electron_masses_by_direction_mₑ": {"along a": 2.1, "along b": 8.9, "normal to the ab plane": 33}, "electron_density_of_states_mass_mₑ": 6.1, "effective_density_of_conduction_states_at_300_K_per_cm3": 3.7e+20, "conduction_bottom_at": "zone-boundary point k = (1, 0, 0)", "distance_to_the_next_conduction_band_eV": 0.06, "hole_mass_mₑ": 11, "hole_masses_by_direction_mₑ": {"at 10° from c": 6.0, "along b": 17, "at 10° from the normal to the bc plane": 18}, "hole_density_of_states_mass_mₑ": 15, "effective_density_of_valence_states_at_300_K_per_cm3": 1.5e+21, "valence_top_at": "zone-boundary point k = (0, 0, 0.5)", "distance_to_the_next_valence_band_eV": 0.0}, "ground_state": {"method": "r²SCAN", "program": "dft", "energy_above_hull_meV_per_atom": 27, "magnetic_order": "none"}, "notes_on_the_results": {"notes": ["HSE06 puts the valence top at zone-boundary point k = (1, 0, 0), so the holes' masses may differ from these.", "The remaining notes are on the crystal's structure and ground state.", "Another structure of this formula, one from Alexandria in space group P-1, lies 7 meV per atom below the crystal."], "on_the_method": {"known_error": "We have no test on bands as narrow as its electrons' and holes', whose masses depend strongly on the functional, and whose real carriers often hop as small polarons."}}, "run_times": {"this_property": ["r²SCAN single point with band energies, 2 runs (8 atoms, 100 k-points): 12 s (bands at 194 k-points) and 15 s (bands at 119 k-points) on 4 vCPUs (Intel Xeon).", "r²SCAN single point with band energies, 3 runs (8 atoms, 100 k-points): from 5 s (bands at 287 k-points) to 7 s (bands at 320 k-points) on 16 vCPUs (Intel Xeon), summing to 19 s.", "BoltzTraP2, band interpolation and Boltzmann transport (8 atoms, 6 bands, 564 irreducible k-points): 13 s on 4 vCPUs (AMD EPYC).", "Together these used 7.7 vCPU-minutes."]}}